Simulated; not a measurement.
{"series": "Exchange of NMe2 in Ga(NMe2)3 with a co-reactant, in the gas", "what_changes": "the co-reactant", "about": "These values are gathered from the members' own records, and the series may have further members that aren't given here. A pair of members is compared in the methods that have both. The methods disagree on it if two put it in opposite orders, each by more than any stated margin, and it's otherwise too close to tell if one is within that margin. Signs are counted likewise. A percentage is null where the mean size is within the margin. Agreement between methods doesn't show that they're right.", "quantities": [{"quantity": "the reaction's enthalpy at 298 K, in kJ/mol", "methods_and_checks": ["Single points, in Gaussian bases, on PBE0-D3(BJ) structures, with shared vibrational and spin–orbit terms. CCSD(T) is in a triple-zeta basis, with MP2's correction to quadruple zeta. A member may never have been made. The check that follows covers only the members that are marked as within it. On 30 measured exchange enthalpies (nearly all the mean, per ligand, of replacing all of a centre's halides, methyls or hydrides with HF or water), ωB97M-V is off by a mean of 5 kJ/mol (11%), and passes the marks that were set beforehand."], "members": [{"member": "HF, which leaves F on the centre and gives H–NMe2", "ωB97M-V": -61.5, "PBE0-D3(BJ)": -59.5, "r²SCAN-D4": -65.4, "ωB97M(2)": -61.2, "CCSD(T)": -54.7}, {"member": "NH3, which leaves NH2 on the centre and gives H–NMe2", "ωB97M-V": -0.9, "PBE0-D3(BJ)": -1.0, "r²SCAN-D4": 0.2, "ωB97M(2)": -0.1, "CCSD(T)": 0.9}, {"member": "H2O, which leaves OH on the centre and gives H–NMe2", "ωB97M-V": -22.5, "PBE0-D3(BJ)": -21.6, "r²SCAN-D4": -24.9, "ωB97M(2)": -23.5, "CCSD(T)": -20.3}, {"member": "H2S, which leaves SH on the centre and gives H–NMe2", "ωB97M-V": -55.5, "PBE0-D3(BJ)": -62.0, "r²SCAN-D4": -58.8, "ωB97M(2)": -56.0, "CCSD(T)": -53.3}], "agreement": {"margin": 4.0, "all methods": {"on_each_member's_sign": {"agree": 3, "disagree": 0, "too_close_to_tell": 1}, "on_each_pair's_order": {"agree": 5, "disagree": 0, "too_close_to_tell": 1}}, "PBE0-D3(BJ) against ωB97M-V": {"on_each_member's_sign": {"agree": 3, "disagree": 0, "too_close_to_tell": 1}, "on_each_pair's_order": {"agree": 5, "disagree": 0, "too_close_to_tell": 1}, "mean_difference": -0.925, "mean_absolute_difference_as_percent_of_the_mean_size": 6.8, "mean_absolute_difference_in_changes_between_members_as_percent_of_their_mean_size": 12.3}, "r²SCAN-D4 against ωB97M-V": {"on_each_member's_sign": {"agree": 3, "disagree": 0, "too_close_to_tell": 1}, "on_each_pair's_order": {"agree": 6, "disagree": 0}, "mean_difference": -2.13, "mean_absolute_difference_as_percent_of_the_mean_size": 7.6, "mean_absolute_difference_in_changes_between_members_as_percent_of_their_mean_size": 7.4}, "ωB97M(2) against ωB97M-V": {"on_each_member's_sign": {"agree": 3, "disagree": 0, "too_close_to_tell": 1}, "on_each_pair's_order": {"agree": 6, "disagree": 0}, "mean_difference": -0.1, "mean_absolute_difference_as_percent_of_the_mean_size": 1.9, "mean_absolute_difference_in_changes_between_members_as_percent_of_their_mean_size": 2.9}, "CCSD(T) against ωB97M-V": {"on_each_member's_sign": {"agree": 3, "disagree": 0, "too_close_to_tell": 1}, "on_each_pair's_order": {"agree": 5, "disagree": 0, "too_close_to_tell": 1}, "mean_difference": 3.25, "mean_absolute_difference_as_percent_of_the_mean_size": 9.3, "mean_absolute_difference_in_changes_between_members_as_percent_of_their_mean_size": 7.0}}}, {"quantity": "the saddle point's enthalpy over the separate reactants at 298 K, in kJ/mol", "methods_and_checks": ["Single points, in Gaussian bases, on PBE0-D3(BJ) structures, with shared vibrational and spin–orbit terms. CCSD(T) is in a triple-zeta basis, with MP2's correction to quadruple zeta. A member may never have been made. The check that follows covers only the members that are marked as within it. A check on 9 measured activation energies (of β-hydride elimination from alkyls of B, Al and Ga, and of the decay of SiH4, Si2H6 and GeH4) missed its marks, as only 5 gave a saddle in PBE0. With ωB97M-V added for such saddles, 9 of the same cases give one, and ωB97M-V is off by a mean of 10 kJ/mol (6.3%), and most on Si2H6, whose saddle lies under its products. Its changes between like molecules are 83% off, and too few are clear for a verdict. Any complex of the two reactants isn't calculated here. Where a Lewis acid meets a base such as NH3 or H2O, the barrier from their complex can be higher by 100 kJ/mol or more."], "members": [{"member": "HF, which leaves F on the centre and gives H–NMe2", "note": "The saddle lies below the separate reactants, which first bind to each other.", "ωB97M-V": -44.2, "PBE0-D3(BJ)": -47.6, "r²SCAN-D4": -54.1, "ωB97M(2)": -42.0, "CCSD(T)": -39.1}, {"member": "NH3, which leaves NH2 on the centre and gives H–NMe2", "ωB97M-V": 1.6, "PBE0-D3(BJ)": -9.8, "r²SCAN-D4": -12.2, "ωB97M(2)": 2.6, "CCSD(T)": 1.2}, {"member": "H2O, which leaves OH on the centre and gives H–NMe2", "note": "The saddle lies below the separate reactants, which first bind to each other.", "ωB97M-V": -18.9, "PBE0-D3(BJ)": -24.8, "r²SCAN-D4": -31.0, "ωB97M(2)": -17.1, "CCSD(T)": -16.4}, {"member": "H2S, which leaves SH on the centre and gives H–NMe2", "note": "The saddle lies below the separate reactants, which first bind to each other.", "ωB97M-V": -1.1, "PBE0-D3(BJ)": -16.1, "r²SCAN-D4": -19.2, "ωB97M(2)": -1.2, "CCSD(T)": -1.9}], "agreement": {"margin": 4.0, "all methods": {"on_each_member's_sign": {"agree": 2, "disagree": 0, "too_close_to_tell": 2}, "on_each_pair's_order": {"agree": 5, "disagree": 0, "too_close_to_tell": 1}}, "PBE0-D3(BJ) against ωB97M-V": {"on_each_member's_sign": {"agree": 2, "disagree": 0, "too_close_to_tell": 2}, "on_each_pair's_order": {"agree": 5, "disagree": 0, "too_close_to_tell": 1}, "mean_difference": -8.93, "mean_absolute_difference_as_percent_of_the_mean_size": 54.3, "mean_absolute_difference_in_changes_between_members_as_percent_of_their_mean_size": 26.0}, "r²SCAN-D4 against ωB97M-V": {"on_each_member's_sign": {"agree": 2, "disagree": 0, "too_close_to_tell": 2}, "on_each_pair's_order": {"agree": 5, "disagree": 0, "too_close_to_tell": 1}, "mean_difference": -13.5, "mean_absolute_difference_as_percent_of_the_mean_size": 81.9, "mean_absolute_difference_in_changes_between_members_as_percent_of_their_mean_size": 16.9}, "ωB97M(2) against ωB97M-V": {"on_each_member's_sign": {"agree": 2, "disagree": 0, "too_close_to_tell": 2}, "on_each_pair's_order": {"agree": 5, "disagree": 0, "too_close_to_tell": 1}, "mean_difference": 1.23, "mean_absolute_difference_as_percent_of_the_mean_size": 7.8, "mean_absolute_difference_in_changes_between_members_as_percent_of_their_mean_size": 5.0}, "CCSD(T) against ωB97M-V": {"on_each_member's_sign": {"agree": 2, "disagree": 0, "too_close_to_tell": 2}, "on_each_pair's_order": {"agree": 5, "disagree": 0, "too_close_to_tell": 1}, "mean_difference": 1.6, "mean_absolute_difference_as_percent_of_the_mean_size": 13.4, "mean_absolute_difference_in_changes_between_members_as_percent_of_their_mean_size": 13.3}}}]}